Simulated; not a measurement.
{"formula": "CaLaPdSn2", "space_group": "C2/m", "property": "electric field gradients and quadrupole couplings", "method": {"name": "r²SCAN", "program": "our DFT code", "known_error": "In our tests on 74 crystals, 83 quadrupole couplings of various elements lay typically 10% from the measured ones, and within 25% four times in five, though small ones can be far off."}, "notes": ["The gradients are for atoms at rest. Vzz is the tensor's principal value of largest size. A coupling is the size of eQVzz/h, for the isotope's tabulated quadrupole moment Q (Stone, IAEA, INDC(NDS)-0833, 2021). A site's number counts its element's sites in the structure's order.", "Spin–orbit coupling is left out, which can move the gradients at and beside Sn. In our tests it moved some heavy elements' by next to nothing, and Bi's in Bi₂Se₃ by over half.", "The gradient at Pd is what is left of large parts that cancel. In our repeats of gradients over 0.3 × 10²¹ V/m² that passed our other checks, our DFT code's and VASP's sizes differed by over a quarter at 3 of 36 sites of Pd and 12 of 55 of Pt."], "caution": "Some of these results are doubtful; see the notes after them.", "structure": {"cell": {"a": 11.242, "b": 4.754, "c": 11.4, "beta": 118.1}, "sites": [["Ca", "4i", 0.1829, 0, 0.1103], ["La", "4i", 0.0085, 0, 0.3286], ["Pd", "4i", 0.2723, 0, 0.6528], ["Sn", "4i", 0.3506, 0, 0.4411], ["Sn", "4i", 0.4813, 0, 0.1188]], "relaxed_in": "r²SCAN", "starting_structure": "a calculated one from the Open Quantum Materials Database"}, "values": {"sites": {"Ca": {"Vzz_1e21_V_per_m2": 0.85, "asymmetry": 0.99, "isotope": "43Ca", "quadrupole_coupling_size_MHz": 0.836, "highest_NQR_line_MHz": 0.16}, "La": {"Vzz_1e21_V_per_m2": 5.16, "asymmetry": 0.14, "Vzz_axis": "at 55° to its shortest bond (to Pd)", "isotope": "139La", "quadrupole_coupling_size_MHz": 25.7, "highest_NQR_line_MHz": 5.5}, "Pd": {"Vzz_1e21_V_per_m2": 6.44, "asymmetry": 0.02, "isotope": "105Pd", "quadrupole_coupling_size_MHz": 103, "highest_NQR_line_MHz": 30.8}, "Sn1": {"Vzz_1e21_V_per_m2": 15.0, "asymmetry": 0.81}, "Sn2": {"Vzz_1e21_V_per_m2": 12.8, "asymmetry": 0.7}}}, "ground_state": {"method": "r²SCAN", "program": "our DFT code", "energy_above_hull_meV_per_atom": 0, "magnetic_order": "none"}, "notes_on_the_results": {"notes": ["At Ca, Pd, Sn1 and Sn2, a coarser mesh of k-points may change the gradient by up to a quarter, or by 0.04 × 10²¹ V/m² where it is small.", "Where the asymmetry is near 1, Vzz's sign and axis say little."]}, "run_times": {"this_property": ["Our DFT code, r²SCAN single point with electric field gradients, 2 runs (10 atoms): 27 s (882 k-points) and 51 s (1,701 k-points) on 16 vCPUs (AMD EPYC)."]}}